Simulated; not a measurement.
{"formula": "Sr6CaZr(BO3)6", "space_group": "R-3", "property": "effective masses", "method": {"name": "r²SCAN without spin–orbit coupling or phonons, as the bare bands' conductivity masses, averaged over each edge's carriers at 300 K", "program": "The DFT code and BoltzTraP2 26.3.1"}, "notes": ["A carrier's mass is the harmonic mean over directions.", "The distance to the next band is the least at one k-point, among the states within 0.1 eV of the edge.", "A density-of-states mass gives the effective density of states at 300 K, and can lie under the conductivity mass where a band isn't parabolic.", "Coordinates of k are in the reciprocal axes of the conventional cell.", "The remaining notes are on the crystal's structure and ground state.", "The gap in r²SCAN is typically 20 to 30% too narrow, by our tests."], "caution": "Some of these results are doubtful; see the notes after them.", "structure": {"cell": {"a": 12.3, "c": 9.351}, "sites": [["Sr", "18f", 0.0365, 0.4663, 0.3135], ["Ca", "3a", 0, 0, 0], ["Zr", "3b", 0, 0, 0.5], ["B", "18f", 0.0597, 0.1968, 0.2371], ["O", "18f", 0.0058, 0.2639, 0.1908], ["O", "18f", 0.0355, 0.8673, 0.153], ["O", "18f", 0.045, 0.16, 0.3818]], "relaxed_in": "r²SCAN", "starting_structure": "a calculated one from the Materials Cloud three-dimensional crystals database, as copied in the data set Massive Atomic Diversity"}, "values": {"electron_mass_mₑ": 12, "electron_masses_by_direction_mₑ": {"in the ab plane": 11, "along c": 16}, "electron_density_of_states_mass_mₑ": 6.2, "effective_density_of_conduction_states_at_300_K_per_cm3": 3.8e+20, "conduction_bottom_at": "Γ", "distance_to_the_next_conduction_band_eV": 0.01, "hole_mass_mₑ": 8.6, "hole_masses_by_direction_mₑ": {"in the ab plane": 12, "along c": 5.5}, "hole_density_of_states_mass_mₑ": 17, "effective_density_of_valence_states_at_300_K_per_cm3": 1.7e+21, "valence_top_at": "near k = (0.67, −0.56, 0.17)", "distance_to_the_next_valence_band_eV": 0.0}, "ground_state": {"method": "r²SCAN", "program": "dft", "energy_above_hull_meV_per_atom": 0, "magnetic_order": "none"}, "notes_on_the_results": {"on_the_method": {"known_error": "We have no test on bands as narrow as its electrons' and holes', whose masses depend strongly on the functional, and whose real carriers often hop as small polarons."}}, "run_times": {"this_property": ["r²SCAN single point with band energies, 5 runs (32 atoms, 3×3×3 k-mesh): from 4 s (bands at 12 k-points) to 63 s (bands at 320 k-points) on 16 vCPUs, summing to 3.0 min.", "r²SCAN single point with band energies (32 atoms, 3×3×3 k-mesh, bands at 1 k-point): 13 s on 4 vCPUs (Intel Xeon).", "BoltzTraP2, band interpolation and Boltzmann transport (32 atoms, 9 bands, 229 irreducible k-points): 4 s on 4 vCPUs (AMD EPYC).", "Together these used 49 vCPU-minutes."]}}